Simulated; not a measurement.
{"subject": "A step of wet etching: the Si–H bond of SiH₂(GeH₃)–H, attacked in water by ClO⁻, as an oxidant, with 3 further water molecules", "context": "The cluster is a free molecule that stands for one site of SiGe, with no lattice to hold it. The etchant is met in alkaline hypochlorite. Clusters and etchants are crossed systematically, so this needn't be a workable etch, and one step's rate isn't a film's etch rate.", "cluster_smiles": "[GeH3][SiH2:1][H:2]", "etchant_smiles": "[O-:3][Cl:4]", "numbered_atoms": "1 is the centre, 2 leaves it, and 3 or an atom like it attacks, and parts from 4. Protons on N, O, S and halogens are free to move, so the names are of the starting forms.", "total_charge": -1, "method": {"search": "A learned potential (OrbMol-v2), with a correction for the solvent that we fitted to DFT, searched at random for the complexes, intermediates and saddles, with protons passing directly or by way of the other molecules. It kept only paths on which the named etchant breaks the named bond, though a water may bind the centre too, and which leave the cluster's other bonds whole. So an attack by another of the molecules, on another bond or on a capping group may be faster. Most of that search ran on a quicker network that we taught to copy the potential, which then refined the lowest. All structures are closed shells, so no path by way of radicals, or of the solid's own electrons and holes, was searched.", "structures_and_vibrations": "B3LYP-D4 in PySCF, in a C-PCM continuum of water with SMD's radii (but at least 2 Å for metals), then converged the lowest candidates, followed each saddle downhill to both its ends by relaxations in short steps, and gave the vibrations, by differences of its forces. Its basis is def2-SVP on H to F, and def2-TZVP on heavier atoms without the main groups' f functions, with diffuse functions on N, chalcogens and halogens. Every structure, vibration and energy here is from DFT or beyond. ", "energies": "Final energies are single points by PySCF, in the def2-TZVPD basis with density fitting, in SMD's continuum of water at 25 °C, with SMD18's radii for Br and I and at least 2 Å for each metal. Elements past Kr have def2's scalar-relativistic core potentials, and there is no other relativity, no spin–orbit coupling and no counterpoise correction. The second continuum is C-PCM, with 1.2 times the van der Waals radii (1.32 Å for H, and at least 2.4 Å for metals) and no surface tensions. The values in a vacuum are on the same structures. There most ions with two or more negative charges don't bind their last electrons, which only the basis holds in. CCSD(T) is a composite estimate of its basis limit in a vacuum, with ωB97M-V's solvation energy added: Hartree–Fock in quadruple zeta, MP2's correlation extrapolated from triple and quadruple zeta (both by PySCF), and Psi4's DLPNO-CCSD(T) less its local MP2 in triple zeta, with its normal cut-offs, but for a tight one on pairs and looser ones on triples. The bases are jun-cc-pV(n+d)Z for H, B to F and Al to Cl, cc-pwCVnZ for the d block, and aug-cc-pwCVnZ less its highest diffuse shell for the heavier p block, with core potentials from Cu on. The d block's outer cores and the heavier p block's d shells are correlated, and other cores are frozen. On 14 small reactions of ours, the local approximation was 0.014 eV (0.6% of their mean size) from canonical CCSD(T) on average, and at most 0.04 eV (3%), and bound every complex a little too weakly.", "charges_and_bond_orders": "Charges, Wiberg's bond orders (both in intrinsic atomic orbitals) and frontier levels are ωB97M-V's in SMD. Atoms are numbered by their lines in that point's own structure, and angles are in degrees.", "free_energies": "A free energy adds to each method's energy the zero-point and thermal terms of a rigid rotor and harmonic oscillator, with Grimme's free-rotor entropy for soft modes, at 1 mol/L. Each state is the lowest arrangement that was found for it, with no symmetry number or entropy of conformers, so values are for one bond. Changes of conformer and of hydrogen bonds, the moves of protons away from an intermediate's centre or within the reactants' and products' complexes, and a metal's uptake of water are all taken to be fast.", "barriers_and_rates": "The barrier is the largest rise in free energy along the path, from the separate reactants, their complex, or any intermediate that is reached before that rise's top. B3LYP-D4, with estimated thermal terms, judges which minima off the path are so reached. But where such a minimum seemed deep enough to raise the barrier, and its way in lay within about 30 kJ/mol of that top, ωB97M-V at 25 °C settles it for all methods. Every method's barrier is along the path that is lowest by ωB97M-V, which needn't be its own lowest. Rates are Eyring's, with no tunnelling or recrossing. The continuum is that of pure water at 25 °C at every temperature, which is a rough stand-in for a hot or concentrated bath, and its own entropy is counted in the energy. Bringing molecules together costs a gas's entropy here, so a barrier from the separate reactants probably grows too fast with temperature, by roughly 15 kJ/mol in 100 K, and these rates give no reliable activation energy."}, "known_errors": "These calculations missed their check against measurements, in every method. On 31 measured rates of molecules in water, ωB97M-V's barriers are 13 kJ/mol (17%) off on average, which is over a hundredfold in rate. It orders 49 of 53 clearly different pairs of molecules' rates rightly, but its differences are about as far off as the measured ones are large. Against 19 etch rates of Si, Ge and their compounds, each taken as one site's barrier, it's 27 kJ/mol (30%) off, and orders only 16 of 21 clear pairs rightly, so it doesn't predict selectivities. Its 22 activation energies are 30 kJ/mol (51%) too low on average. No molecule tested an oxidation, fluoride's attack on Si, or any bond of Si or Ge but Si–O, and nothing tested HfO₂, ZrO₂, a low-k film or any III–V compound but AlN. For Si–Si and Si–H bonds, ωB97M-V's barriers are 4 kJ/mol (5%) off on average against five etch rates of silicon, in baths with no oxidant. The products' complex is the lowest oxidised form that was found, which may lie further steps beyond the last saddle. The search sought only the transfer of the oxidant's O, and not of its Cl, which may be much faster. In our own tests, three new searches in place of the one, with an earlier and less thorough way of following them up, moved 102 barriers by 4 kJ/mol (6%) on average, 13 of them by over 10, and by at most 26. Converging and vibrating the structures again in a triple-zeta basis on every atom moved 21 smaller cases' barriers by 1.2 kJ/mol (1.4%) on average, and by at most 4. The forces leave out the grid's response. Adding it, on a finer grid, moved 34 structures' free energies by 0.3 kJ/mol on average (0.4% of a typical barrier), and by at most 3.", "separate_reactants": {"about": "The zero of every level is the cluster alone at 1 mol/L, and the etchant together with its waters at 1 mol/L, each in the continuum.", "cluster": {"centre": "Si1", "centre's_charge": 0.43, "centre's_neighbours": [{"atoms": "Si1–H3", "group": "H, which leaves", "length_ang": 1.486, "bond_order": 0.96, "charge": -0.13}, {"atoms": "Si1–Ge2", "group": "GeH₃", "length_ang": 2.39, "bond_order": 1.01, "charge": 0.23, "angle_from_the_leaving_atom": 110}, {"atoms": "Si1–H4", "group": "H", "length_ang": 1.486, "bond_order": 0.96, "charge": -0.13, "angle_from_the_leaving_atom": 109}, {"atoms": "Si1–H5", "group": "H", "length_ang": 1.486, "bond_order": 0.96, "charge": -0.13, "angle_from_the_leaving_atom": 109}], "highest_filled_eV": -10.049, "lowest_empty_eV": 1.314}, "etchant_with_its_waters": {"molecules": "OCl⁻ + 3 H₂O", "highest_filled_eV": -9.177, "imaginary_modes_counted_as_real_per_cm": ["35i"]}}, "mechanism": "oxidation in several steps", "lowest_path_found": [{"point": "the reactants' complex", "molecules": "GeSiH₆ + OCl⁻ + 3 H₂O", "free_energy_at_25_C_kJ_per_mol": {"ωB97M-V": 30.3, "PBE0-D3(BJ)": 30.6, "r²SCAN-D4": 30.1, "LC-ωPBE-D3(BJ)": 31.1, "CCSD(T)": 31.6, "ωB97M-V in C-PCM": 40.0}, "energy_without_thermal_terms_by_ωB97M-V_kJ_per_mol": -21.7, "centre": "Si2", "centre's_charge": 0.43, "centre's_neighbours": [{"atoms": "Si2–H3", "group": "H, which leaves", "length_ang": 1.483, "bond_order": 0.96, "charge": -0.13}, {"atoms": "Si2–Ge1", "group": "GeH₃", "length_ang": 2.389, "bond_order": 1.01, "charge": 0.22, "angle_from_the_leaving_atom": 112}, {"atoms": "Si2–H12", "group": "H", "length_ang": 1.487, "bond_order": 0.96, "charge": -0.13, "angle_from_the_leaving_atom": 108}, {"atoms": "Si2–H13", "group": "H", "length_ang": 1.486, "bond_order": 0.96, "charge": -0.13, "angle_from_the_leaving_atom": 109}]}, {"point": "saddle 1", "what": "Between the two ends of its descents, Si2–O4 forms.", "unstable_mode_per_cm": "70i", "that_mode_mostly_changes": ["Si2–O4"], "free_energy_at_25_C_kJ_per_mol": {"ωB97M-V": 44.3, "PBE0-D3(BJ)": 47.4, "r²SCAN-D4": 42.3, "LC-ωPBE-D3(BJ)": 52.1, "CCSD(T)": 49.6, "ωB97M-V in C-PCM": 38.7}, "energy_without_thermal_terms_by_ωB97M-V_kJ_per_mol": -18.7, "centre": "Si2", "centre's_charge": 0.5, "centre's_neighbours": [{"atoms": "Si2–H3", "group": "H, which leaves", "length_ang": 1.528, "bond_order": 0.85, "charge": -0.23}, {"atoms": "Si2–Ge1", "group": "GeH₃", "length_ang": 2.398, "bond_order": 0.96, "charge": 0.19, "angle_from_the_leaving_atom": 96}, {"atoms": "Si2–O4", "group": "O(Cl)", "length_ang": 2.233, "bond_order": 0.19, "charge": -0.73, "hydrogen_bonds_accepted": 2, "angle_from_the_leaving_atom": 178}, {"atoms": "Si2–H12", "group": "H", "length_ang": 1.486, "bond_order": 0.94, "charge": -0.16, "angle_from_the_leaving_atom": 99}, {"atoms": "Si2–H13", "group": "H", "length_ang": 1.486, "bond_order": 0.94, "charge": -0.16, "angle_from_the_leaving_atom": 99}], "other_imaginary_modes_counted_as_real_per_cm": ["10i"]}, {"point": "intermediate 1", "what": "an adduct", "molecules": "GeSiH₆OCl⁻ + 3 H₂O", "free_energy_at_25_C_kJ_per_mol": {"ωB97M-V": 40.5, "PBE0-D3(BJ)": 43.0, "r²SCAN-D4": 37.5, "LC-ωPBE-D3(BJ)": 47.9, "CCSD(T)": 45.4, "ωB97M-V in C-PCM": 37.9}, "energy_without_thermal_terms_by_ωB97M-V_kJ_per_mol": -21.7, "centre": "Si2", "centre's_charge": 0.5, "centre's_neighbours": [{"atoms": "Si2–H3", "group": "H, which leaves", "length_ang": 1.533, "bond_order": 0.84, "charge": -0.24}, {"atoms": "Si2–Ge1", "group": "GeH₃", "length_ang": 2.399, "bond_order": 0.96, "charge": 0.18, "angle_from_the_leaving_atom": 94}, {"atoms": "Si2–O4", "group": "O(Cl)", "length_ang": 2.179, "bond_order": 0.21, "charge": -0.72, "hydrogen_bonds_accepted": 2, "angle_from_the_leaving_atom": 177}, {"atoms": "Si2–H12", "group": "H", "length_ang": 1.487, "bond_order": 0.93, "charge": -0.16, "angle_from_the_leaving_atom": 98}, {"atoms": "Si2–H13", "group": "H", "length_ang": 1.487, "bond_order": 0.94, "charge": -0.16, "angle_from_the_leaving_atom": 98}], "imaginary_modes_counted_as_real_per_cm": ["56i"]}, {"point": "saddle 2", "what": "Between the two ends of its descents, H3–O4 forms, Si2–H3 breaks and O4–Cl5 breaks.", "unstable_mode_per_cm": "465i", "that_mode_mostly_changes": ["H3–O4", "O4–Cl5"], "free_energy_at_25_C_kJ_per_mol": {"ωB97M-V": 93.3, "PBE0-D3(BJ)": 70.4, "r²SCAN-D4": 40.2, "LC-ωPBE-D3(BJ)": 119.9, "CCSD(T)": 81.6, "ωB97M-V in C-PCM": 88.7}, "energy_without_thermal_terms_by_ωB97M-V_kJ_per_mol": 45.1, "centre": "Si2", "centre's_charge": 0.71, "centre's_neighbours": [{"atoms": "Si2–H3", "group": "H, which leaves", "length_ang": 1.567, "bond_order": 0.62, "charge": -0.11}, {"atoms": "Si2–Ge1", "group": "GeH₃", "length_ang": 2.475, "bond_order": 0.83, "charge": 0.11, "angle_from_the_leaving_atom": 85}, {"atoms": "Si2–O4", "group": "O(Cl)", "length_ang": 1.776, "bond_order": 0.48, "charge": -0.65, "hydrogen_bonds_accepted": 2, "angle_from_the_leaving_atom": 64}, {"atoms": "Si2–H12", "group": "H", "length_ang": 1.488, "bond_order": 0.91, "charge": -0.17, "angle_from_the_leaving_atom": 118}, {"atoms": "Si2–H13", "group": "H", "length_ang": 1.493, "bond_order": 0.89, "charge": -0.19, "angle_from_the_leaving_atom": 130}], "other_changing_bonds": [{"atoms": "H3–O4", "length_ang": 1.775, "bond_order": 0.19}, {"atoms": "O4–Cl5", "length_ang": 1.982, "bond_order": 0.7}], "other_imaginary_modes_counted_as_real_per_cm": ["13i"]}, {"point": "the products' complex", "molecules": "GeSiH₆O + Cl⁻ + 3 H₂O", "free_energy_at_25_C_kJ_per_mol": {"ωB97M-V": -370.5, "PBE0-D3(BJ)": -364.9, "r²SCAN-D4": -367.2, "LC-ωPBE-D3(BJ)": -368.3, "CCSD(T)": -374.8, "ωB97M-V in C-PCM": -376.8}, "energy_without_thermal_terms_by_ωB97M-V_kJ_per_mol": -443.6, "centre": "Si2", "centre's_charge": 0.9, "centre's_neighbours": [{"atoms": "Si2–H3", "group": "H(O), which leaves", "length_ang": 4.15, "bond_order": 0, "charge": 0.37}, {"atoms": "Si2–Ge1", "group": "GeH₃", "length_ang": 2.392, "bond_order": 0.95, "charge": 0.17}, {"atoms": "Si2–O7", "group": "OH", "length_ang": 1.666, "bond_order": 0.74, "charge": -0.9, "hydrogen_bonds_accepted": 1}, {"atoms": "Si2–H12", "group": "H", "length_ang": 1.484, "bond_order": 0.93, "charge": -0.16}, {"atoms": "Si2–H13", "group": "H", "length_ang": 1.488, "bond_order": 0.91, "charge": -0.17}]}], "barrier": {"at_25_C_kJ_per_mol": {"ωB97M-V": 93.3, "PBE0-D3(BJ)": 70.4, "r²SCAN-D4": 42.3, "LC-ωPBE-D3(BJ)": 119.9, "CCSD(T)": 81.6, "ωB97M-V in C-PCM": 88.7}, "range_over_the_methods_kJ_per_mol": 77.6, "that_range_as_percent_of_ωB97M-V's_barrier": 83, "by_ωB97M-V_it_runs": "from the separate reactants to saddle 2", "its_parts_by_ωB97M-V_kJ_per_mol": {"energy_in_a_vacuum": -6.5, "the_continuum": 51.7, "zero_point_energy": 1.9, "thermal_enthalpy": 1.6, "minus_T_times_entropy": 44.7}, "the_same_rise_by_the_structures'_B3LYP-D4_kJ_per_mol": 71.5}, "rates": [{"celsius": 25, "barrier_by_ωB97M-V_kJ_per_mol": 93.3, "log10_of_the_rate_per_second_with_1_mol_per_L_of_etchant": {"ωB97M-V": -3.5, "PBE0-D3(BJ)": 0.5, "r²SCAN-D4": 5.4, "LC-ωPBE-D3(BJ)": -8.2, "CCSD(T)": -1.5, "ωB97M-V in C-PCM": -2.7}, "log10_of_the_dilute_rate_constant_from_the_separate_reactants_by_ωB97M-V_L_per_mol_s": -3.5}, {"celsius": 80, "barrier_by_ωB97M-V_kJ_per_mol": 101.7, "log10_of_the_rate_per_second_with_1_mol_per_L_of_etchant": {"ωB97M-V": -2.2, "PBE0-D3(BJ)": 1.2, "r²SCAN-D4": 5.2, "LC-ωPBE-D3(BJ)": -6.1, "CCSD(T)": -0.4, "ωB97M-V in C-PCM": -1.5}}], "net_reaction": {"about": "That bond's reaction with the neutral reagent, between separate molecules in the continuum with no explicit water, each at 1 mol/L but for water, which is pure. The path's own products may differ from these, as by taking up water. Against eight measured equilibria, ωB97M-V's net reactions are 28 kJ/mol (109%) too favourable for the four in which HF replaces a borate's OH, and 6 (47%) off on average for the rest.", "smiles": "OCl + [SiH3][GeH3] >> Cl + O[SiH2][GeH3]", "free_energy_at_25_C_kJ_per_mol": {"ωB97M-V": -322.4, "PBE0-D3(BJ)": -317.4, "r²SCAN-D4": -321.5, "LC-ωPBE-D3(BJ)": -326.9, "CCSD(T)": -328.5, "ωB97M-V in C-PCM": -322.7}, "energy_without_thermal_terms_by_ωB97M-V_kJ_per_mol": -329.6}, "starts_in_the_search": 8625, "series": ["Si–H, with H or GeH₃ on the centre, in which what changes is the number of GeH₃ groups on the centre", "Si(GeH₃)–H, with H or OH on the centre, in which what changes is the number of OH groups on the centre", "Si(GeH₃)–H, with H or F on the centre, in which what changes is the number of F groups on the centre", "SiH₂(GeH₃)–H with each etchant"], "structures_ang": {"the separate cluster": ["Si -0.064 -1.006 -0.659", "Ge 0.063 0.990 0.649", "H -1.444 -1.201 -1.174", "H 0.865 -0.924 -1.816", "H 0.305 -2.189 0.162", "H -0.323 2.220 -0.197", "H 1.495 1.201 1.182", "H -0.896 0.911 1.854"], "the reactants' complex": ["Ge -0.740 -2.303 0.417", "Si -0.020 -0.673 2.008", "H 0.009 0.691 1.426", "O 0.310 1.107 -1.497", "Cl 0.504 1.549 -3.130", "O 0.851 3.224 0.034", "O 2.440 -0.312 -0.765", "O -2.302 1.033 -0.975", "H 0.211 -2.392 -0.793", "H -0.796 -3.695 1.082", "H -2.155 -1.976 -0.106", "H -0.956 -0.672 3.164", "H 1.337 -1.011 2.510", "H 0.649 2.438 -0.551", "H 0.716 2.889 0.933", "H 2.149 -1.235 -0.758", "H 1.630 0.200 -1.052", "H -2.513 0.111 -0.768", "H -1.323 1.028 -1.178"], "saddle 1": ["Ge 1.955 0.474 -0.693", "Si 1.354 -1.814 -1.082", "H 2.604 -2.168 -1.887", "O -0.427 -1.221 0.126", "Cl -1.476 -2.521 0.479", "O -0.204 0.200 2.451", "O -1.964 0.730 -0.847", "O -1.796 2.323 1.383", "H 2.635 1.046 -1.963", "H 3.019 0.554 0.430", "H 0.831 1.458 -0.311", "H 0.321 -2.128 -2.103", "H 1.505 -2.801 0.018", "H -0.715 0.996 2.194", "H -0.233 -0.356 1.631", "H -1.896 1.809 0.542", "H -2.848 0.361 -0.987", "H -1.402 -0.034 -0.523", "H -1.262 3.094 1.140"], "intermediate 1": ["Ge 1.012 1.433 -1.070", "Si 1.467 -0.868 -1.574", "H 2.479 -0.541 -2.677", "O 0.012 -1.210 0.011", "Cl -0.289 -2.856 0.361", "O -2.429 -0.153 -0.348", "O -2.272 0.539 2.400", "O 0.491 -0.106 2.410", "H -0.043 1.768 0.005", "H 2.329 2.123 -0.631", "H 0.570 2.156 -2.368", "H 2.362 -1.655 -0.686", "H 0.502 -1.649 -2.393", "H -2.316 0.649 -0.879", "H -1.511 -0.538 -0.279", "H -2.428 0.344 1.450", "H -1.312 0.363 2.508", "H 0.998 0.705 2.258", "H 0.378 -0.505 1.502"], "saddle 2": ["Ge -0.320 -2.495 -1.327", "Si -1.074 -0.303 -0.460", "H 0.018 -0.510 0.645", "O -0.778 1.076 0.619", "Cl -1.809 2.748 0.350", "O 2.680 0.327 -1.740", "O 1.784 2.035 0.272", "O -1.209 0.734 3.346", "H 1.172 -2.466 -1.774", "H -0.395 -3.644 -0.282", "H -1.105 -3.010 -2.572", "H -2.482 -0.649 -0.124", "H -0.986 0.426 -1.759", "H 2.356 0.898 -1.004", "H 2.243 -0.528 -1.604", "H 0.864 1.726 0.454", "H 2.266 1.873 1.097", "H -2.151 0.912 3.486", "H -1.076 0.850 2.377"], "the products' complex": ["Ge -2.731 0.026 0.440", "Si -1.544 -0.646 -1.525", "H 0.780 -0.353 1.901", "O 0.624 0.568 2.201", "Cl 1.256 -2.309 0.901", "O 1.408 1.639 -0.322", "O 0.109 -0.576 -1.333", "O 3.554 -0.179 0.144", "H -2.441 -0.909 1.632", "H -4.251 -0.017 0.164", "H -2.365 1.466 0.854", "H -1.849 0.278 -2.645", "H -1.960 -2.021 -1.914", "H 1.279 2.476 -0.793", "H 2.952 0.568 -0.053", "H 0.891 0.963 -0.819", "H 0.498 -1.174 -0.637", "H 0.853 1.099 1.411", "H 2.937 -0.900 0.394"]}, "run_times": ["search by a learned potential (OrbMol-v2) plus a model of solvation, 2 runs (11 to 19 atoms): 164 to 1,723 s each on 16 vCPUs (AMD EPYC).", "convergence of saddles, with the descents to their ends, by B3LYP-D4 in C-PCM water, in PySCF, 3 runs (19 atoms): 528 to 1,036 s each on 8 vCPUs (AMD EPYC, Intel Xeon).", "relaxation of the lowest candidates by B3LYP-D4 in C-PCM water, in PySCF, 4 runs (19 atoms): 42 to 340 s each on 8 vCPUs (Intel Xeon).", "vibrations by B3LYP-D4 in C-PCM water, in PySCF, 5 runs (19 atoms): 274 to 526 s each on 16 vCPUs (AMD EPYC, Intel Xeon).", "def2-TZVPD single points in PySCF, in four functionals in SMD water, and in ωB97M-V also in C-PCM and a vacuum, 11 runs (2 to 19 atoms): 9 to 777 s each on 4 vCPUs (AMD EPYC, Intel Xeon).", "search by a learned potential (OrbMol-v2) plus a model of solvation, 4 runs (2 to 9 atoms): 9 to 51 s each on 4 vCPUs (AMD EPYC).", "relaxation of the lowest candidates by B3LYP-D4 in C-PCM water, in PySCF, 5 runs (2 to 11 atoms): 14 to 142 s each on 4 vCPUs (AMD EPYC, Intel Xeon).", "vibrations by B3LYP-D4 in C-PCM water, in PySCF, 5 runs (2 to 11 atoms): 7 to 135 s each on 4 vCPUs (AMD EPYC)."]}